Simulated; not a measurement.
{"formula": "MgCrN2", "space_group": "P6_3/mmc", "property": "band gap", "method": {"name": "HSE06, without phonons or spin–orbit coupling", "program": "dft", "known_error": "In our tests on 44 magnetic insulators of 3d metals, HSE06 missed the measured gap, mostly an edge of absorption, by 0.7 eV on average, and was usually too wide."}, "notes": ["Whether the gap is direct is judged in the zone of the magnetic cell, which is 4 times as large as the crystal's primitive cell and folds its bands.", "HSE06 can open a false gap in a magnetic chalcogenide, pnictide or intermetallic compound of V, Cr, Fe, Co or Ni that is really a metal, or make a real gap far too wide: in one of our tests three times the measured one.", "The remaining notes are on the crystal's structure and ground state.", "A non-collinear magnetic order, of which none was calculated, may be lower.", "r²SCAN can choose the wrong magnetic order, or give one to a crystal that really has none."], "caution": "The crystal's structure or ground state is in some doubt; see the notes after the results.", "values": {"band_gap_eV": 1.4, "gap_type": "indirect", "least_direct_gap_eV": 1.5}, "structure": {"cell": {"a": 2.801, "c": 10.203}, "sites": [["Mg", "2a", 0, 0, 0], ["Cr", "2c", "1/3", "2/3", 0.25], ["N", "4f", "1/3", "2/3", 0.634]], "relaxed_in": "r²SCAN", "starting_structure": "a calculated one from the Open Quantum Materials Database"}, "ground_state": {"method": "r²SCAN", "program": "dft", "energy_above_hull_meV_per_atom": 54, "band_gap_eV": 0.34, "magnetic_order": "antiferromagnetic"}, "notes_on_the_results": {"notes": ["The remaining notes are on the crystal's structure and ground state.", "Another structure of this formula, one built by analogy with a form of MgMnN₂, in space group C2/m, lies 19 meV per atom below the crystal."]}, "run_times": {"this_property": ["HSE06 single point with band energies (32 atoms, 24 k-points, bands at 6 k-points, spin-polarised): 3.3 min on 16 vCPUs (Intel Xeon)."]}}